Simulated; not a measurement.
{"formula": "La3Au4Ga2", "space_group": "C2/m", "property": "plasma frequency and Fermi velocity", "method": {"name": "r²SCAN", "program": "The DFT code and BoltzTraP2 26.3.1", "known_error": "In our tests on 28 metals, its plasma frequencies missed the measured ones by 13% in the median and were mostly too high, most of all in the magnets Fe and FeSn, at 1.7 and 2.6 times the measured."}, "notes": ["BoltzTraP2 interpolated the bands from 2017 irreducible k-points. The sums over the Fermi surface are at 300 K, without spin–orbit coupling. The plasma frequency is Drude's, unscreened. All electrons are taken to have one mean free path λ, which isn't calculated. Correlations that make electrons heavier are left out."], "values": {"plasma_frequency_eV": 3.56, "rms_fermi_velocity_1e5_m_per_s": 3.98, "resistivity_times_mean_free_path_1e-16_ohm_m2": 17.0, "lowest_plasma_frequency_eV": 3.25, "highest_plasma_frequency_eV": 3.76, "resistivity_times_mean_free_path_along_best_axis_1e-16_ohm_m2": 16.4, "resistivity_times_mean_free_path_along_worst_axis_1e-16_ohm_m2": 18.5}, "structure": {"cell": {"a": 11.171, "b": 4.634, "c": 8.902, "beta": 112.34}, "sites": [["La", "2a", 0, 0, 0], ["La", "4i", 0.3493, 0, 0.3214], ["Au", "4i", 0.0814, 0, 0.401], ["Au", "4i", 0.2853, 0, 0.9343], ["Ga", "4i", 0.3616, 0, 0.6905]], "relaxed_in": "r²SCAN", "starting_structure": "a calculated one from the Alexandria database"}, "ground_state": {"method": "r²SCAN", "program": "dft", "energy_above_hull_meV_per_atom": 17, "magnetic_order": "none"}, "notes_on_the_results": {"notes": ["The plasma frequency is 3.76 eV along b, 3.66 at 12° from [10−1] and 3.25 at 2° from [101], with a root mean square of 3.56. On their own k-mesh, these sums have 0.73 states per eV and atom at the Fermi level.", "The resistivity times λ is 18.5 × 10⁻¹⁶ Ω m² at 5° from [101] and 16.4 across that direction, with a harmonic mean of 17.0."]}, "run_times": {"this_property": ["r²SCAN single point with band energies, 8 runs (9 atoms, 240 k-points): from 11 s (bands at 112 k-points) to 36 s (bands at 1,009 k-points) on 16 vCPUs (AMD EPYC), summing to 3.5 min.", "BoltzTraP2, band interpolation and Boltzmann transport, 4 runs (9 atoms, 6 bands): from 3 s (112 irreducible k-points) to 19 s (2,017 irreducible k-points) on 4 vCPUs (AMD EPYC), summing to 32 s.", "Together these used 58 vCPU-minutes."]}}